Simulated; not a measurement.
{"formula": "Ag3Sn", "space_group": "Pmmn", "property": "surface energy and work function", "of": {"face": "(0 0 1)", "termination": "AgSn, with 2 Ag at 0.87 Å beneath it as cut"}, "method": {"name": "r²SCAN on a slab", "program": "dft", "known_error": "In our r²SCAN tests, work functions were 0.2 eV too low on average and up to 0.7 (37 faces of 16 crystals), and five elements' mean surface energies within 21% of measurement; compounds' are untested."}, "notes": ["The surface stress is rough: in our test on one face of a metal, it went from 0.8 to 1.9 N/m with the mesh and the thickness.", "The cut breaks 27.7 Ag–Sn (2.99 to 3.04 Å) and 13.9 Ag–Ag (3.06 Å) bonds per nm², for the two new faces together.", "The slab is bare and stoichiometric. A learned potential (PET-OMat) chose its cut and starting positions, from which r²SCAN relaxed it. A reconstruction may have been missed, and no other thickness was tried.", "The values leave out spin–orbit coupling.", "The remaining notes are on the crystal's structure and ground state.", "r²SCAN puts grey tin, the reference for Sn, about 0.1 eV per atom too far below white tin, the metal (against the real difference in Mehl et al., arXiv:2010.07168). So a metal's formation energy can be about 0.1 eV too high for each Sn atom, as our fit to measured intermetallics also finds, with a wide scatter. That changes its energy above the hull only where elemental Sn is a competing phase."], "structure": {"origin_choice": 2, "cell": {"a": 4.802, "b": 6.005, "c": 5.22}, "sites": [["Ag", "2a", 0.25, 0.25, 0.1736], ["Ag", "4e", 0.25, 0.0004, 0.6623], ["Sn", "2b", 0.25, 0.75, 0.1676]], "relaxed_in": "r²SCAN", "starting_structure": "a measured one from the Crystallography Open Database", "slab": {"atoms": 24, "thickness_A": 15.7, "surface_cell": {"a": 4.8, "b": 6.0, "gamma": 90.0}}}, "values": {"surface_energy_J_per_m2": 0.68, "work_function_eV": 4.35, "tensile_surface_stress_averaged_over_directions_N_per_m": 1.1, "outer_atoms_move_out_from_slab_middle_A": {"Ag": -0.21, "Sn": -0.04}}, "ground_state": {"method": "r²SCAN", "program": "dft", "energy_above_hull_meV_per_atom": 19, "magnetic_order": "none"}, "notes_on_the_results": {"notes": ["Another cut of this face gives 0.68 J/m²."]}, "run_times": {"this_property": ["The learned potential PET-OMat, first guess at the structure, which DFT may not use (8 atoms): 10 s on 4 vCPUs (AMD EPYC).", "The learned potential PET-OMat, screening and relaxations of candidate slabs, 3 runs (at most 112 atoms): from 12 s (1 face) to 87 s (12 faces) on 16 vCPUs (AMD EPYC), summing to 2.2 min.", "r²SCAN relaxation in a fixed cell, 6 runs (cell with vacuum): from 1.8 min (24 atoms, 42 k-points, 3 steps) to 34 min (48 atoms, 32 k-points, 4 steps) on 16 vCPUs, summing to 51 min.", "r²SCAN single point, 10 runs: from 9 s (8 atoms, 1,386 k-points) to 13 min (48 atoms, 72 k-points, cell with vacuum) on 16 vCPUs, summing to 28 min.", "Together these used 22 vCPU-hours.", "These runs were for 6 cuts of its faces together."]}}